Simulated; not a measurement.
{"formula": "Sr(NO3)2", "space_group": "Pa-3", "property": "the elastic constants, and the bulk, shear and Young's moduli", "method": {"name": "small strains, starting from the crystal as relaxed in vdW-DF3-opt2", "program": "VASP 6.6.1", "run_in": "vdW-DF3-opt2", "as_run": ["VASP strained the relaxed crystal, in vdW-DF3-opt2."], "in_general": "The cell is strained slightly along each independent direction, its atoms are relaxed, and the elastic constants are read from the stresses, in the ground state's own method and magnetic order. The moduli are Hill's means for a dense polycrystal at 0 K. They say how a perfect crystal gives at first, and nothing of when it yields or breaks. Our DFT code, VASP or ABINIT gives the forces and stresses, and our own scripts fit the constants to them. Outside our DFT code they also relax the atoms, and they correct VASP's stress for its cutoff."}, "notes": ["VASP strained the relaxed crystal, in vdW-DF3-opt2."], "structure": {"cell": {"a": 7.733}, "sites": [["Sr", "4a", 0, 0, 0], ["N", "8c", 0.3431, 0.3431, 0.3431], ["O", "24d", 0.0239, 0.7282, 0.781]], "relaxed_in": "vdW-DF3-opt2", "starting_structure": "a measured one from the Crystallography Open Database"}, "values": {"bulk_modulus_in_GPa": 38, "shear_modulus_in_GPa": 14, "Young's_modulus_in_GPa": 37}, "notes_on_the_results": {"notes": ["Elastic constants in GPa (atoms relaxed under strains of about 1%): C₁₁ = 48.5, C₁₂ = 32.1, C₄₄ = 20.1.", "A polycrystal, by Hill's mean: bulk modulus 37.5 GPa, shear modulus 14.0 GPa, Young's modulus 37.5 GPa, Poisson's ratio 0.33."]}, "run_times": {"this_calculation": ["The learned potential PET-OMat, finite-difference Hessian to precondition DFT's relaxation, 3 runs (36 atoms): 13 to 17 s each on 4 vCPUs (AMD EPYC), summing to 45 s.", "VASP, vdW-DF3-opt2 relaxation in a fixed cell for the elastic constants, 3 runs (36 atoms, 54 k-points): from 4.1 min (2 steps) to 15 min (5 steps) on 32 vCPUs (Intel Xeon), summing to 31 min.", "Together these used 17 vCPU-hours."]}}